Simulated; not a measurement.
{"formula": "Ca2NiIrSn2", "space_group": "Ibam", "property": "relaxed structure and formation energy", "method": {"name": "r²SCAN", "program": "dft", "known_error": "On magnetic metals in our tests, it missed measured formation enthalpies by 0.08 eV per atom and volumes by 2% on average. Its competing phases and elements may have used any of our builds. Put on one zero, their energies agreed within 0.13 meV per atom in nine of ten, but about one magnetic run in fifty ended in another state."}, "notes": ["A learned potential took the relaxation's first steps, and DFT finished it. No distortion of lower symmetry was looked for, except any that an order of spins or orbitals brings, so the crystal may be unstable against one.", "The values with spin–orbit coupling rest on a further run, with no atom moved and the spins started along c. All the others leave it out.", "The hull is built from a list of measured and predicted phases of these elements, in the same method. Most of those were relaxed by a learned potential and then loosely by DFT, which in a few left the potential's cell as it was.", "In our tests the cohesive energies of 22 transition metals missed by 0.4 eV per atom on average, and a compound carries its elements' errors in proportion.", "The states at the Fermi level are averaged over about 0.1 eV.", "The formation energy is relative to fcc Ca, ferromagnetic fcc Ni, fcc Ir and grey Sn.", "Our list of phases has no other structure of this formula, so none was compared.", "r²SCAN puts grey tin, the reference for Sn, about 0.1 eV per atom too far below white tin, the metal (against the real difference in Mehl et al., arXiv:2010.07168). So a metal's formation energy can be about 0.1 eV too high for each Sn atom, as our fit to measured intermetallics also finds, with a wide scatter. That changes its energy above the hull only where elemental Sn is a competing phase."], "caution": "Some of these results are doubtful; see the notes after them.", "structure": {"cell": {"a": 6.256, "b": 13.973, "c": 6.265}, "sites": [["Ca", "8j", 0.2404, 0.3458, 0], ["Ni", "4a", 0, 0, 0.25], ["Ir", "4b", 0.5, 0, 0.25], ["Sn", "8j", 0.2351, 0.1021, 0]], "relaxed_in": "r²SCAN", "before_relaxation": {"source": "a calculated one from the Alexandria database", "space_group": "Ibam", "cell": {"a": 6.361, "b": 13.945, "c": 6.306}, "sites": [["Ca", "8j", 0.24, 0.3458, 0], ["Ni", "4a", 0, 0, 0.25], ["Ir", "4b", 0.5, 0, 0.25], ["Sn", "8j", 0.2344, 0.1026, 0]]}}, "values": {"formation_energy_eV_per_atom": -0.537, "energy_above_hull_meV_per_atom": 42, "cohesive_energy_eV_per_atom": 4.28, "band_gap_eV": 0.0, "states_at_fermi_level_per_eV_per_atom": 0.62, "unenhanced_sommerfeld_coefficient_mJ_per_K2_per_mol_of_atoms": 1.46, "density_g_per_cm3": 6.9, "volume_Å3_per_atom": 22.82, "magnetic_order": "ferromagnetic", "kind_of_order_is_decided_in_this_method": false, "net_moment_μB_per_formula_unit": 0.43, "formation_energy_with_spin_orbit_eV_per_atom": -0.53, "band_gap_with_spin_orbit_eV": 0.0, "dimensions_of_bonding": 3, "is_polar": false, "nearest_neighbours_Å": {"Ni–Sn": 2.58, "Ir–Sn": 2.69, "Ca–Ir": 3.06}, "neighbours": {"Ca": "2 Ir at 3.06 Å, 2 Ni at 3.12 Å and 5 Sn at 3.18 to 3.40 Å [1 more Sn at 3.59 Å]", "Ni": "4 Sn at 2.58 Å, 4 Ca at 3.12 Å, 2 Ir at 3.13 Å and 2 Ni at 3.13 Å", "Ir": "4 Sn at 2.69 Å, 4 Ca at 3.06 Å, 2 Ni at 3.13 Å and 2 Ir at 3.13 Å", "Sn": "2 Ni at 2.58 Å, 2 Ir at 2.69 Å and 5 Ca at 3.18 to 3.40 Å [1 more Ca at 3.59 Å]"}, "lowest_mixture_of_other_formulas": [{"formula": "Ca3IrSn3", "space_group": "C2/m", "share_of_atoms": 0.438, "formation_energy_eV_per_atom": -0.712, "structure_is_from": "Alexandria"}, {"formula": "CaNi4Sn2", "space_group": "I4/mcm", "share_of_atoms": 0.292, "formation_energy_eV_per_atom": -0.316, "structure_is_from": "the Materials Project"}, {"formula": "Ca2Ir2Sn", "space_group": "C2/c", "share_of_atoms": 0.243, "formation_energy_eV_per_atom": -0.651, "structure_is_by_analogy": true}, {"formula": "CaIrSn2", "space_group": "Cmcm", "share_of_atoms": 0.028, "formation_energy_eV_per_atom": -0.629, "structure_is_from": "the Materials Project"}], "energy_above_that_mixture_meV_per_atom": 42}, "notes_on_the_results": {"notes": ["The magnetic order is undecided, since the lowest states are too close to rank with confidence. DFT often gives a metal weak moments that the real one lacks, so this one's may not be real.", "Its states at the Fermi level have no value with spin–orbit coupling, since the ground state and the further runs with it and without it don't all have the same net moment, which may or may not be the coupling's doing."]}, "run_times": {"relaxation_and_ground_state": ["The learned potential PET-OMat, first guess at the structure, which DFT may not use (12 atoms): 8 s on 4 vCPUs (AMD EPYC).", "r²SCAN single point, 4 runs (12 atoms): from 27 s (32 k-points, spin-polarised) to 1.9 min (128 k-points, spin-polarised, light settings) on 4 vCPUs, summing to 4.6 min.", "r²SCAN single point, 7 runs (spin-polarised): from 24 s (24 atoms, 64 k-points, light settings) to 2.5 min (24 atoms, 240 k-points) on 16 vCPUs (AMD EPYC), summing to 6.3 min.", "r²SCAN relaxation (12 atoms, 147 k-points, spin-polarised, 5 steps): 24 s on 16 vCPUs (AMD EPYC).", "r²SCAN single point, 4 runs (24 atoms, 64 k-points, spin-polarised, light settings): 1.7 to 2.4 min each on 16 vCPUs, summing to 8.6 min.", "r²SCAN single point with band energies (12 atoms, 480 k-points, bands at 169 k-points, spin-polarised): 46 s on 16 vCPUs (AMD EPYC).", "r²SCAN single point with density of states, 2 runs (12 atoms, 75 k-points, 600-point k-mesh for the density of states, spin-polarised): 20 to 31 s each on 16 vCPUs (AMD EPYC).", "r²SCAN+SOC single point with density of states (12 atoms, 75 k-points, 600-point k-mesh for the density of states): 80 s on 16 vCPUs (AMD EPYC).", "Together these used 5.2 vCPU-hours."]}}